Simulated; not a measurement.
{"fragment": "Al(CH3)3", "formula": "AlC3H9", "covered_by": "Cl*, 12 in the cell, or 8.2 a nm²", "face": "θ-CuAl₂(001)", "about": "Part of a network of reactions for the thermal atomic layer deposition of CuAl2 on itself. The slab was cut from the crystal at rev-vdW-DF2's lattice (a = 6.044, c = 4.870 Å), and is 7.1 Å thick, with its lowest 55% of atoms held and Al outermost. In rev-vdW-DF2 it had the lowest surface energy of 29 endings of 9 low-index faces that aren't polar, each in its smallest cell, at chemical potentials midway between those of the film's equilibria with its two neighbouring solids. In rev-vdW-DF2's tests of this slab with Cl, CO and an adatom, a finer k-mesh than the energies' moved an energy of adsorption by up to 0.07 eV (5.8%), a wider cell (where the site was the same) by 0.02 eV (1.8%), and more held layers by 0.10 eV (8.0%), where the percentages are of those energies' mean size. The film is taken to be this form of the crystal, though it may grow in another, or be amorphous.", "method": "Plane-wave PAW DFT in our DFT code. rev-vdW-DF2 made the structures and vibrations, from starts that learned potentials proposed, and r²SCAN+rVV10, optB88-vdW and RPBE are single points on those structures. optB88-vdW is close kin to rev-vdW-DF2, so their agreement shows little. RPBE has no dispersion, so it binds large fragments too weakly, to the slab and to each other. A star marks what is adsorbed. Energies are electronic, with no zero-point energy unless they say so. PET-MAD ran with D3 dispersion. The slab is Al64Cu24, with its lowest 48 atoms held, in a cell of 1.46 nm² by 27.5 Å, with a dipole correction. Its k-mesh is 3×3 for structures and 3×3 for energies, which are extrapolated from a Gaussian smearing of 0.2 eV. Each energy had a search for lower electronic states. rev-vdW-DF2's also tested for a magnet, and the other methods have spin only where it found one. In a bond or a structure the slab's atoms are marked (s) and the layer's (l), and z is from the slab's highest atom under the layer alone. Atoms count as bonded within 1.22 times the sum of their covalent radii plus 0.1 Å, and hollows of different stacking aren't told apart. Wavenumbers are with the slab held still, so by the reduced mass the stretch of a bond to one of its atoms is too low, by up to about half where that atom is much the lighter. The layer is held still too, so the stretch of a heavy atom's bond to one of its light atoms can be several times too low. The layer's copies are spectators, and whatever the equation names is added to them. Every structure has that same count, which stay whole on the slab but are arranged anew, and its energy is taken against the layer alone, as its own search arranged it, which needn't be the lowest way. What is added can squeeze the spectators into the rest of a small cell, which can cost more than on a wide face at this coverage. Only a metal atom that is added, bare or in a complex, may bond to spectators, and not if one of its ligands is their like. Any other bond to one counts as another species, and so as another step. Whether such a layer would form, or last at a process's temperature, isn't tested here.", "the_layer_alone_in_rev-vdW-DF2": {"copies_by_their_bonds": {"Cl to 2 Al": 8, "Cl to 1 Al": 4}, "it_rebuilds_the_face": "It moves atoms of the slab by up to about 0.8 Å."}, "known_errors": ["Against 9 binding energies of H, O and small molecules on Ru, Rh and Ir, derived from measurements, the mean absolute error was 0.33 eV (29% of the mean size) in rev-vdW-DF2, 0.49 (43%) in r²SCAN+rVV10, 0.33 (29%) in optB88-vdW and 0.29 (25%) in RPBE. In rev-vdW-DF2, all of them were too strong. RPBE's error is mostly that of NH₃ and two alkanes, which it binds too weakly or not at all. In rev-vdW-DF2, 7 differences between them of over 0.2 eV (0.61 on average) were 25% off, and 100% had the right sign. So rev-vdW-DF2 missed our pass mark (0.2 eV and 25%, with differences under 50% off and 85% right in sign). Trends between faces are barely tested. No measured case had a halogen, a precursor or a large ligand, or was on Mo or a compound.", "In all 26 whole reactions that were checked against tabulated enthalpies (of metal halides, carbonyls and RuO₄), all four methods put the way from the gaseous precursor to the film too far uphill, by a mean 1.6 to 1.9 eV a molecule (47% to 57% of the mean size). Their spread doesn't show this error, and how it's shared among the steps is unknown.", "That check is of clean faces. Among spectators only two values were checked, water's binding among O on Ru and CO's barrier to burning among O on Rh (with 0.44 of a layer, against the measured 0.5), and the mean absolute error was 0.18 eV (20% of the mean size) in rev-vdW-DF2, 0.33 (37%) in r²SCAN+rVV10, 0.18 (21%) in optB88-vdW and 0.27 (30%) in RPBE. These are too few for a pass.", "A lower arrangement may exist. A fragment that is no step's reactant has seldom had such a start.", "Of 161 random states and tops on covered faces, a search twice as long from another seed found one lower by over 0.1 eV for 29 (18%), by 1.12 eV at most, and only a higher one for 25. It found one for 1 of the 2 that had none.", "In 14 random cases with no spin in the narrower cells, VASP's r²SCAN+rVV10 gave the saddles' heights over their two ends within 0.008 eV of this program's on average (1.0% of their mean size), and 0.04 eV at worst."], "search": "The learned potential PET-MAD relaxed 56 starts, and then 48 changes to the lowest. The starts brought the free molecule down onto the layer or into a hole in it, or took its poses from the clean face, so a lower form may lie behind a barrier. Some were set aside, as it broke up (4 starts); one of the slab's atoms left its site (2 starts). Another learned potential relaxed the lowest again. DFT relaxed 5 of the proposed structures.", "reaction": "Al(CH3)3(g) → Al(CH3)3*", "its_energy_eV": {"covered": {"rev-vdW-DF2": -0.66, "r²SCAN+rVV10": -0.7, "optB88-vdW": -0.85, "RPBE": 0.53, "range": "1.38 eV, 201% of their mean size (0.19 eV without RPBE)", "signs": "differ, but only by RPBE's"}, "clean": {"rev-vdW-DF2": -0.98, "r²SCAN+rVV10": -1.14, "optB88-vdW": -1.03, "RPBE": -0.21}}, "rise_from_the_clean_face_eV": {"rev-vdW-DF2": 0.32, "r²SCAN+rVV10": 0.44, "optB88-vdW": 0.18, "RPBE": 0.74, "range": "0.56 eV, 133% of their mean size (0.26 eV without RPBE)", "signs": "agree"}, "in_rev-vdW-DF2": {"bonded": "C to 1 Al; Al to a spectator's Cl", "bonded_on_the_clean_face": "Al to 2 Al; C to 1 Al", "bonds_to_the_slab_Å": {"C2–Al(s)": [2.06]}, "own_bonds_Å": {"Al1–C2": 2.3, "Al1–C6": 1.95, "Al1–C10": 1.95}, "bader_charge_e": 0.1, "bader_charges_e": {"Al1": 2.27, "C2": -0.84, "C6": -0.73, "C10": -0.74}, "work_function_eV": {"the_layer_alone": 5.41, "with_it": 5.05}, "to_the_nearest_spectators_Å": ["Al1–Cl(l) 2.34", "H3–Cl(l) 2.48", "H5–Cl(l) 2.60"], "structure_Å": "Al1 0.00 0.00 3.77; C2 -0.08 -1.41 1.96; H3 -1.06 -0.98 2.24; H4 0.83 -0.79 2.00; H5 0.09 -2.39 2.40; C6 1.82 0.10 4.44; H7 2.09 -0.81 5.00; H8 1.92 0.95 5.14; H9 2.58 0.23 3.65; C10 -1.65 -0.16 4.79; H11 -1.74 -1.17 5.24; H12 -1.66 0.57 5.62; H13 -2.55 0.01 4.18; Al(s) -0.45 -1.29 -0.07; Cl(l) -0.33 1.74 2.24; Cl(l) -3.31 -1.94 1.88; Cl(l) -0.91 -4.63 1.51"}, "notes": ["Al(CH3)3* is bound differently on the clean face (Al to 2 Al; C to 1 Al), so the two faces' values are of unlike states."], "notes_on_the_results": {"doubts": ["Al(CH3)3*, with the layer, moves an atom of the slab by about 0.97 Å, so it doesn't simply lie on the face as that was cut."]}, "run_times": ["a search for a fragment's layers with the learned potential PET-MAD (108 atoms): 1,717 s on 16 vCPUs (AMD EPYC).", "anneals by molecular dynamics, and relaxations with a learned potential, and not DFT (100 atoms): 121 s on one shared H100.", "relaxations with a learned potential, and not DFT, 2 runs (100 to 113 atoms): 1 to 3 s each on one shared H100.", "rev-vdW-DF2 relaxation of a slab in our DFT code, 10 runs (100 to 113 atoms): 139 to 1,147 s each on 16 vCPUs (AMD EPYC, Intel Xeon).", "rev-vdW-DF2 single point on a slab in our DFT code, with a search for lower electronic states, 5 runs (100 to 113 atoms): 59 to 513 s each on 16 vCPUs (AMD EPYC, Intel Xeon).", "a search for a fragment's poses with the learned potential PET-MAD (101 atoms): 683 s on 16 vCPUs (AMD EPYC).", "a search for a fragment's poses among spectators with the learned potential PET-MAD (113 atoms): 1,351 s on 16 vCPUs (AMD EPYC).", "r²SCAN+rVV10 single point on a slab in our DFT code, with a search for lower electronic states, 3 runs (100 to 113 atoms): 161 to 438 s each on 16 vCPUs (AMD EPYC, Intel Xeon).", "optB88-vdW single point on a slab in our DFT code, with a search for lower electronic states, 3 runs (100 to 113 atoms): 51 to 327 s each on 16 vCPUs (AMD EPYC, Intel Xeon).", "RPBE single point on a slab in our DFT code, with a search for lower electronic states, 3 runs (100 to 113 atoms): 46 to 116 s each on 16 vCPUs (AMD EPYC, Intel Xeon).", "rev-vdW-DF2 force constants of an adsorbate by finite differences in our DFT code, 3 runs (113 atoms): 1,262 to 1,924 s each on 16 vCPUs (AMD EPYC, Intel Xeon).", "rev-vdW-DF2 relaxation with a molecule's height held in our DFT code, with the learned potential PET-MAD choosing the steps, 2 runs (113 atoms): 329 to 639 s each on 16 vCPUs (Intel Xeon)."]}